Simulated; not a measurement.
{"material": "amorphous SiO₂/largely crystalline HfO₂ with an oxide layer of 50% La and 50% Ra", "family": "dipole layers between amorphous silica and largely crystalline hafnia", "design": {"dopant": "La", "codopant": "Ra", "share": 50}, "added_cations_1e14_per_cm2": {"La": 3.63, "Ra": 3.63}, "method": "Learned potentials made this structure. NEP89 quenched the two films, and PET-MAD relaxed them, and then, with every mass set to 25 u, melted the middle of the stack at 5000 K, held it at 3200 K for 4.5 ps, cooled it to 1400 K in 9 ps and then to 100 K, and relaxed it. r²SCAN at 500 eV (PAW, Γ point, dipole correction) then relaxed it for up to 12 steps, towards 0.12 eV/Å. Atoms tagged 0 stayed where the potentials put them, and those tagged 2 moved as one body. The undoped stacks' and crystalline oxides' values were calculated beforehand in the DFT code, with the same PAW files. A threshold shift is the vacuum step of a blank, which is the same stack with a layer of HfO₂, less this stack's.", "check_against_measurements": "This method missed its check: for six elements, differences between mean shifts were 0.32 V off, where 0.25 was allowed and predicting no change gives 0.44. That supports a large change's direction, and not its size. The other quantities are unchecked. No measured shift was compared for Ra.", "limits": "There is no silicon channel, gate metal or fixed charge, and the layer was put at the interface by hand. The potentials have no explicit long-range electrostatics. PET-MAD's energies favour large dipoles more than r²SCAN's do, so it probably exaggerates differences between layers. The slab's free faces can set its gap. The melt's height is fixed by an assumed volume for each oxide, which the added thickness mostly repeats.", "note": "This is one small glass. Its step scatters from glass to glass by 0.6 to 1.2 V, depending on the layer, so only the mean of many is a prediction. A state's shares are as the DFT code divides it among the atoms, and another division would give other shares.", "zero_of_the_shifts": "The blank only adds HfO₂ to HfO₂, which should shift nothing, yet its vacuum step lies 0.26 ± 0.05 V from that of the stack with no layer, for an unknown cause. So the zero of these shifts is unsure by about that much, and those from the blank were mostly more negative than the measured ones.", "threshold_shift_of_all_cells_V": {"mean": -1.103, "standard_error": 0.084, "cells": 127, "mean_from_the_stack_with_no_layer": -0.842}, "r2SCAN": {"vacuum_step_hafnia_less_silica_eV": -0.456, "slab_gap_eV": 3.679, "highest_filled_state_shares": {"O": 0.95, "Si": 0.0, "Hf": 0.03, "La": 0.01, "Ra": 0.01}, "lowest_empty_state_shares": {"O": 0.45, "Si": 0.02, "Hf": 0.08, "La": 0.39, "Ra": 0.05}, "threshold_shift_V": -0.833, "largest_force_left_eV_per_angstrom": 0.086, "dopants": {"La": {"effective_coordination_number": 4.73, "oxygen_bond_angstrom": 2.389, "share_of_its_oxygens_on_Si": 0.62, "share_of_its_oxygens_on_Hf": 0.44}, "Ra": {"effective_coordination_number": 7.13, "oxygen_bond_angstrom": 2.824, "share_of_its_oxygens_on_Si": 0.17, "share_of_its_oxygens_on_Hf": 0.83}}, "Si_O_Si_bridges": 44, "oxygens_on_one_Si": 8, "O_O_bonds": 0}, "structure_from_the_learned_potentials": {"cell_angstrom": [10.5, 10.5, 30.0], "elements": "O O O Si O Si Si Si Si O O O Si O O Si O O Si O Si O O Si O Si O Si O Si O O O O O Si O O Si O Si O O O O O O Si O O O O O O O Si O Si Si Si Si O Si O O O O O Si O O O O Hf O Hf Hf O O O O O O O O O Hf Hf O O O Hf O Hf O O O O Hf O Hf O O O Hf O Hf Hf O O O O Hf Hf Hf O Hf Hf O Hf O O O Hf Hf Hf O O O Hf O Hf O O O O O O O O Hf O O O La O O O O O La O La O La O Ra O Ra Ra Ra O", "tags": "101001111001011111000011000010001111110101010010000100011110101101010100221221221222211121211122222122112111212212211112111122121221112121111222111111111111111111", "positions_angstrom": [[2.975, 8.837, 13.229], [8.64, 5.703, 7.707], [4.57, 0.643, 9.994], [5.654, 4.928, 6.898], [6.681, 10.021, 9.007], [5.348, 0.288, 8.625], [0.533, 2.492, 10.926], [1.954, 4.742, 12.231], [1.374, 4.685, 9.358], [6.353, 4.644, 8.344], [8.553, 8.902, 7.589], [9.839, 1.548, 11.502], [1.719, 0.686, 8.688], [6.6, 1.39, 11.646], [6.039, 6.166, 10.959], [9.725, 10.4, 11.558], [0.7, 8.659, 14.447], [8.718, 9.822, 12.676], [2.967, 1.622, 6.119], [2.766, 3.223, 5.808], [8.082, 9.222, 9.086], [2.188, 3.916, 8.177], [7.422, 8.023, 10.061], [1.577, 9.712, 13.56], [8.873, 7.211, 5.56], [7.969, 4.474, 8.554], [9.904, 9.843, 5.548], [2.728, 4.519, 6.762], [8.339, 5.575, 12.446], [0.227, 0.651, 6.089], [0.451, 7.987, 6.93], [4.494, 1.259, 5.626], [4.225, 2.649, 11.611], [9.296, 9.834, 10.052], [7.978, 4.456, 10.182], [3.505, 8.79, 8.796], [2.284, 9.767, 9.276], [4.56, 8.119, 9.858], [8.563, 2.838, 6.166], [2.277, 5.038, 10.665], [8.208, 5.837, 6.136], [6.181, 4.174, 12.442], [2.876, 1.287, 7.713], [0.706, 9.827, 12.104], [8.455, 3.114, 7.78], [5.592, 3.574, 6.032], [1.836, 0.587, 14.377], [9.53, 8.482, 6.376], [0.432, 0.506, 7.705], [6.58, 5.996, 6.089], [1.726, 0.815, 5.427], [0.167, 3.734, 9.928], [4.114, 5.325, 7.023], [0.811, 6.047, 8.716], [7.326, 1.817, 5.751], [5.904, 7.747, 10.699], [4.537, 0.274, 12.648], [5.039, 1.253, 11.406], [4.561, 9.229, 13.182], [1.43, 6.865, 7.464], [4.71, 3.61, 12.834], [1.761, 5.754, 6.313], [7.145, 5.088, 11.47], [1.479, 1.556, 10.024], [8.563, 4.352, 5.481], [0.941, 5.746, 12.957], [5.712, 1.647, 7.865], [4.459, 9.683, 7.823], [5.797, 2.002, 6.294], [5.595, 8.44, 12.165], [2.737, 7.598, 8.094], [9.898, 2.016, 5.785], [8.267, 3.044, 22.76], [9.741, 10.043, 24.144], [1.463, 2.954, 18.648], [9.742, 3.043, 24.144], [1.903, 8.292, 23.041], [1.654, 10.036, 18.687], [0.536, 4.791, 24.512], [3.016, 6.542, 22.757], [3.836, 4.241, 17.109], [5.737, 6.544, 22.563], [8.595, 1.294, 24.573], [3.344, 4.793, 24.571], [8.265, 6.546, 22.76], [1.086, 4.095, 15.729], [6.226, 3.14, 20.182], [5.3, 5.757, 17.403], [0.536, 8.293, 24.515], [9.696, 3.942, 19.454], [5.736, 10.043, 22.563], [3.124, 4.009, 19.016], [7.039, 4.899, 20.927], [2.829, 6.664, 20.352], [0.49, 3.042, 22.556], [5.785, 1.292, 24.52], [3.019, 3.043, 22.756], [8.596, 8.295, 24.573], [4.49, 3.042, 24.146], [4.701, 5.321, 19.565], [7.154, 1.294, 23.048], [3.343, 1.294, 24.57], [9.888, 2.136, 16.938], [2.103, 4.75, 20.862], [7.155, 4.794, 23.046], [4.435, 7.784, 20.378], [6.082, 9.168, 16.671], [10.408, 3.992, 17.504], [0.487, 10.042, 22.557], [8.16, 2.248, 14.783], [0.488, 6.543, 22.558], [8.597, 4.796, 24.572], [0.648, 10.02, 20.329], [7.152, 8.294, 23.05], [1.906, 4.791, 23.041], [7.821, 8.356, 16.355], [0.329, 2.669, 20.456], [7.793, 2.153, 16.882], [9.538, 9.084, 19.556], [4.487, 10.042, 24.147], [6.218, 9.578, 18.647], [2.303, 6.037, 18.588], [4.671, 7.577, 16.991], [6.12, 6.717, 20.365], [1.904, 1.293, 23.04], [9.741, 6.543, 24.144], [6.708, 3.148, 18.292], [5.785, 4.792, 24.517], [6.492, 5.633, 15.926], [4.488, 6.542, 24.147], [5.74, 3.042, 22.562], [8.283, 6.344, 16.575], [6.452, 0.634, 16.188], [1.778, 1.246, 20.941], [3.343, 8.293, 24.569], [6.923, 1.318, 20.782], [0.536, 1.294, 24.512], [8.25, 0.632, 18.113], [1.669, 8.218, 20.893], [9.719, 1.068, 20.369], [7.836, 10.215, 19.769], [3.015, 10.043, 22.757], [8.264, 10.044, 22.76], [5.784, 8.293, 24.522], [9.425, 4.053, 14.194], [10.064, 6.112, 17.573], [4.339, 2.651, 19.825], [3.387, 4.63, 13.049], [1.198, 3.222, 12.259], [9.351, 6.354, 14.875], [2.8, 2.59, 15.361], [7.262, 8.284, 20.891], [9.655, 7.468, 12.976], [4.744, 2.799, 14.227], [6.967, 0.651, 13.776], [8.632, 4.232, 16.494], [9.613, 6.488, 20.189], [5.281, 9.224, 14.626], [2.054, 6.718, 15.907], [4.121, 10.447, 20.015], [10.345, 10.081, 16.827], [6.97, 6.428, 18.49]]}, "structure_after_r2SCAN": {"cell_angstrom": [10.5, 10.5, 30.0], "elements": "O O O Si O Si Si Si Si O O O Si O O Si O O Si O Si O O Si O Si O Si O Si O O O O O Si O O Si O Si O O O O O O Si O O O O O O O Si O Si Si Si Si O Si O O O O O Si O O O O Hf O Hf Hf O O O O O O O O O Hf Hf O O O Hf O Hf O O O O Hf O Hf O O O Hf O Hf Hf O O O O Hf Hf Hf O Hf Hf O Hf O O O Hf Hf Hf O O O Hf O Hf O O O O O O O O Hf O O O La O O O O O La O La O La O Ra O Ra Ra Ra O", "tags": "101001111001011111000011000010001111110101010010000100011110101101010100221221221222211121211122222122112111212212211112111122121221112121111222111111111111111111", "positions_angstrom": [[3.032, 8.79, 13.018], [8.64, 5.703, 7.707], [4.494, 0.616, 9.894], [5.654, 4.928, 6.898], [6.681, 10.021, 9.007], [5.347, 0.264, 8.582], [0.551, 2.502, 10.9], [2.039, 4.728, 12.17], [1.393, 4.69, 9.353], [6.353, 4.644, 8.344], [8.553, 8.902, 7.589], [9.84, 1.578, 11.453], [1.719, 0.686, 8.688], [6.568, 1.433, 11.424], [6.047, 6.136, 10.872], [9.748, 10.423, 11.491], [0.768, 8.604, 14.216], [8.744, 9.833, 12.589], [2.967, 1.622, 6.119], [2.766, 3.223, 5.808], [8.082, 9.222, 9.086], [2.188, 3.916, 8.177], [7.453, 7.992, 10.005], [1.644, 9.666, 13.358], [8.873, 7.211, 5.56], [7.969, 4.474, 8.554], [9.904, 9.843, 5.548], [2.728, 4.519, 6.762], [8.348, 5.574, 12.357], [0.227, 0.651, 6.089], [0.451, 7.987, 6.93], [4.494, 1.259, 5.626], [4.195, 2.669, 11.478], [9.3, 9.871, 9.987], [7.996, 4.409, 10.159], [3.52, 8.795, 8.765], [2.285, 9.758, 9.239], [4.594, 8.104, 9.785], [8.563, 2.838, 6.166], [2.367, 5.007, 10.602], [8.208, 5.837, 6.136], [6.189, 4.14, 12.352], [2.876, 1.287, 7.713], [0.747, 9.852, 11.934], [8.455, 3.114, 7.78], [5.592, 3.574, 6.032], [1.92, 0.509, 14.2], [9.53, 8.482, 6.376], [0.432, 0.506, 7.705], [6.58, 5.996, 6.089], [1.726, 0.815, 5.427], [0.178, 3.753, 9.918], [4.114, 5.325, 7.023], [0.811, 6.047, 8.716], [7.326, 1.817, 5.751], [5.928, 7.716, 10.631], [4.542, 0.27, 12.484], [5.006, 1.275, 11.267], [4.597, 9.239, 13.043], [1.43, 6.865, 7.464], [4.732, 3.562, 12.738], [1.761, 5.754, 6.313], [7.148, 5.07, 11.422], [1.496, 1.565, 10.006], [8.563, 4.352, 5.481], [1.031, 5.76, 12.822], [5.712, 1.647, 7.865], [4.47, 9.664, 7.759], [5.797, 2.002, 6.294], [5.653, 8.44, 12.066], [2.737, 7.598, 8.094], [9.898, 2.016, 5.785], [8.63, 2.932, 22.418], [10.103, 9.931, 23.802], [1.769, 2.864, 18.273], [10.105, 2.931, 23.802], [2.266, 8.18, 22.699], [1.992, 10.012, 18.329], [0.899, 4.679, 24.17], [3.379, 6.43, 22.415], [4.088, 4.126, 16.81], [6.1, 6.432, 22.221], [8.958, 1.182, 24.231], [3.707, 4.681, 24.229], [8.628, 6.434, 22.419], [1.286, 4.019, 15.453], [6.532, 3.035, 19.88], [5.53, 5.657, 17.068], [0.898, 8.181, 24.173], [10.016, 3.837, 19.194], [6.099, 9.931, 22.221], [3.425, 3.9, 18.721], [7.356, 4.796, 20.59], [3.164, 6.562, 20.008], [0.852, 2.93, 22.214], [6.147, 1.18, 24.178], [3.381, 2.931, 22.414], [8.958, 8.183, 24.231], [4.853, 2.93, 23.805], [4.985, 5.246, 19.243], [7.516, 1.182, 22.706], [3.706, 1.182, 24.228], [10.124, 2.078, 16.57], [2.424, 4.634, 20.534], [7.518, 4.682, 22.705], [4.766, 7.687, 20.091], [6.323, 9.066, 16.425], [10.64, 3.909, 17.24], [0.85, 9.93, 22.216], [8.24, 2.254, 14.512], [0.85, 6.431, 22.216], [8.959, 4.684, 24.23], [1.004, 9.912, 19.959], [7.514, 8.182, 22.708], [2.268, 4.679, 22.699], [8.042, 8.268, 15.996], [0.683, 2.552, 20.126], [8.032, 2.088, 16.597], [9.885, 9.012, 19.176], [4.85, 9.93, 23.806], [6.567, 9.414, 18.373], [2.596, 5.944, 18.268], [4.935, 7.482, 16.681], [6.44, 6.63, 20.027], [2.267, 1.181, 22.698], [10.104, 6.431, 23.802], [6.974, 3.104, 17.99], [6.148, 4.68, 24.175], [6.738, 5.529, 15.605], [4.851, 6.43, 23.805], [6.102, 2.93, 22.22], [8.493, 6.254, 16.343], [6.671, 0.562, 15.971], [2.137, 1.142, 20.609], [3.706, 8.181, 24.227], [7.263, 1.224, 20.458], [0.898, 1.182, 24.17], [8.519, 0.568, 17.822], [2.024, 8.139, 20.545], [10.068, 0.968, 20.059], [8.185, 10.113, 19.453], [3.378, 9.931, 22.415], [8.627, 9.932, 22.418], [6.146, 8.181, 24.18], [9.602, 3.992, 13.978], [10.308, 6.006, 17.283], [4.65, 2.556, 19.509], [3.456, 4.614, 12.995], [1.254, 3.22, 12.208], [9.566, 6.257, 14.653], [2.903, 2.432, 15.318], [7.643, 8.146, 20.571], [9.692, 7.452, 12.831], [4.817, 2.662, 14.062], [6.948, 0.702, 13.596], [8.847, 4.16, 16.267], [9.942, 6.419, 19.894], [5.32, 9.282, 14.472], [2.146, 6.59, 15.582], [4.478, 10.332, 19.779], [10.556, 9.966, 16.53], [7.224, 6.346, 18.14]]}, "run_times": ["melt and quench of 2 cells with the learned potential PET-MAD, 64 runs (162 atoms): 2,928 to 5,736 s each on 4 vCPUs (AMD EPYC, Intel Xeon).", "r²SCAN relaxation, 128 runs (162 atoms): 255 to 2,929 s each on 16 vCPUs (AMD EPYC, Intel Xeon).", "HSE06 single point, 4 runs (162 atoms): 498 to 577 s each on 16 vCPUs (AMD EPYC)."]}